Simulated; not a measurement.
{"formula": "Eu2GeOsO8", "space_group": "C2", "property": "magnetic ground state among collinear orders", "method": {"name": "r²SCAN", "program": "dft", "known_error": "On compounds whose moments are Eu's in our tests, it told rightly whether a magnet has a net moment or is an antiferromagnet in 40 of 65, gave a net moment to 25 of the 51 antiferromagnets, and gave moments to all 6 that have no magnetic order. Its competing phases and elements may have used any of our builds. Put on one zero, their energies agreed within 0.13 meV per atom in nine of ten, but about one magnetic run in fifty ended in another state."}, "notes": ["The moments are spins alone, and a site's is that within a sphere whose radius is about 0.4 of its atom's shortest bond. That holds only a third to three quarters of a 4d or 5d ion's spin.", "A label such as Eu1 counts that element's sites, in the structure's order.", "The polarisation is averaged over about 0.1 eV.", "r²SCAN can make the volume of a compound of divalent Eu 5% too small. It also binds trivalent Eu too weakly, by about 0.6 eV for each Eu atom beyond its usual error, in our test against measurement.", "r²SCAN can give a metal moments that are too large, or that the real one lacks, and can choose the wrong order."], "caution": "Some of these results are doubtful; see the notes after them.", "structure": {"cell": {"a": 7.064, "b": 11.393, "c": 4.95, "beta": 130.15}, "sites": [["Eu", "2a", 0, 0, 0], ["Eu", "2b", 0, 0.2722, 0.5], ["Ge", "2a", 0, 0.5166, 0], ["Os", "2b", 0, 0.7221, 0.5], ["O", "4c", 0.1308, 0.8308, 0.3953], ["O", "4c", 0.1576, 0.4302, 0.9105], ["O", "4c", 0.1985, 0.6023, 0.3983], ["O", "4c", 0.2304, 0.1781, 0.064]], "relaxed_in": "r²SCAN", "starting_structure": "a guess, made by putting other elements into another crystal's structure, and relaxing or resizing it with learned potentials"}, "values": {"magnetic_order": "ferromagnetic", "kind_of_order_is_decided_in_this_method": false, "net_moment_μB_per_formula_unit": 14.0, "magnetisation_T": 1.07, "site_moments_μB": {"Eu1": 6.13, "Eu2": 6.2, "Os": 0.55, "O1": 0.12, "O2": -0.03}, "spin_polarisation_at_fermi_level_percent": 100, "whole_band_gap_of_the_insulating_spin_eV": 1.94, "list_of_orders": [{"order": "spins opposed in all of the Os–Os pairs at 4.94 Å, all at 5.42 Å and all of the Eu2–Os pairs at 3.58 Å", "energy_meV_per_magnetic_atom": -20}, {"order": "spins opposed in all of the Os–Os pairs at 4.94 Å, all at 5.42 Å and none of the Eu2–Os pairs at 3.58 Å (0.4 μB on Os)", "energy_meV_per_magnetic_atom": -12.4}, {"order": "spins opposed in all of the Os–Os pairs at 4.94 Å, none at 5.42 Å and half of the Eu2–Os pairs at 3.58 Å", "energy_meV_per_magnetic_atom": -7.4}, {"order": "parallel spins", "energy_meV_per_magnetic_atom": 0}, {"order": "Eu opposed to Os (spins opposed in none of the Os–Os pairs at 4.94 Å, none at 5.42 Å and all of the Eu2–Os pairs at 3.58 Å) (0.4 μB on Os)", "energy_meV_per_magnetic_atom": 14.0}]}, "ground_state": {"method": "r²SCAN", "program": "dft", "energy_above_hull_meV_per_atom": 0}, "notes_on_the_results": {"notes": ["By their coarse meshes of k-points, the list's energies can be several meV off.", "Its Eu has a moment of about 6 μB, which marks it as trivalent, or nearly so. The real trivalent ion has no moment in its ground state, since its orbital moment, which is left out here, cancels its spin. r²SCAN also puts its one empty majority-spin 4f level at or just above the Fermi level, which closes any real gap or makes it far too narrow.", "The magnetic order is undecided, since an order that lay near or below parallel spins in rougher runs has no final run on this structure. The values are for the lowest that has one.", "This is the lowest state found from 20 collinear starts. The list's distances and energies, per Eu or Os atom, are from rougher runs with fewer k-points, on the structure to which parallel spins first relaxed. With the two compared states relaxed and with the full k-points, the best other state lies 12.0 meV per Eu or Os atom higher. The list leaves out further states, from +0.4 up.", "Parallel spins gain 13.1 meV per Eu or Os atom by a distortion that changes the crystal's symmetry, to which an opposed order led. Much of that gain may come from another filling of the f orbitals, and not from the atoms' moves.", "A distortion to a lower symmetry strains the crystal by up to 0.2% and shifts atoms by up to 0.01 Å, which is averaged out in the structure that is given.", "Another order, which lay 4.7 meV per Eu or Os atom below parallel spins in the rougher runs, has no final run on this state's structure. So their lead may be smaller.", "The list's differences are far larger than the final runs', so its states probably have other fillings of the orbitals, and those differences aren't couplings of the spins.", "It is a half-metal, with its gap in the minority spin. r²SCAN puts europium's filled 4f states too high, which often closes a gap, and then makes its magnetic order and spin polarisation unreliable. In that functional the crystal's electrons nearly fill whole bands, so the real one may well be a semiconductor.", "Its bands and formation energy have no values with spin–orbit coupling, since the run with it ended with other moments than the run without, which may or may not be the coupling's doing.", "The sizes of their spin moments in μB with the coupling, and in brackets without it, are: Eu 6.12 (6.17), Os 0.37 (0.55), net 11.46 (14.00) per formula unit.", "The ground state leaves out spin–orbit coupling, which is strong on Os, and can change or remove the moments, and with them the order and any gap."]}}